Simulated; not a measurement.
{"formula": "MnRh4Sn2", "space_group": "R-3m", "property": "relaxed structure and formation energy", "method": {"name": "r²SCAN", "program": "dft", "known_error": "On magnetic metals in our tests, it missed measured formation enthalpies by 0.08 eV per atom and volumes by 2% on average. Its competing phases and elements may have used any of our builds. Put on one zero, their energies agreed within 0.13 meV per atom in nine of ten, but about one magnetic run in fifty ended in another state."}, "notes": ["A learned potential took the relaxation's first steps, and DFT finished it. No distortion of lower symmetry was looked for, except any that an order of spins or orbitals brings, so the crystal may be unstable against one.", "The values with spin–orbit coupling rest on a further run, with no atom moved and the spins started along c. All the others leave it out.", "The hull is built from a list of measured and predicted phases of these elements, in the same method. Most of those were relaxed by a learned potential and then loosely by DFT, which in a few left the potential's cell as it was.", "In our tests the cohesive energies of 22 transition metals missed by 0.4 eV per atom on average, and a compound carries its elements' errors in proportion.", "The states at the Fermi level are averaged over about 0.1 eV.", "A label such as Rh1 counts that element's sites, in the structure's order.", "The formation energy is relative to antiferromagnetic δ-Mn (lower in r²SCAN than its usual form), fcc Rh and grey Sn.", "Our list of phases has no other structure of this formula, so none was compared.", "r²SCAN puts grey tin, the reference for Sn, about 0.1 eV per atom too far below white tin, the metal (against the real difference in Mehl et al., arXiv:2010.07168). So a metal's formation energy can be about 0.1 eV too high for each Sn atom, as our fit to measured intermetallics also finds, with a wide scatter. That changes its energy above the hull only where elemental Sn is a competing phase.", "r²SCAN can give a metal moments that are too large, or that the real one lacks, and can choose the wrong order."], "values": {"formation_energy_eV_per_atom": -0.43, "energy_above_hull_meV_per_atom": 71, "cohesive_energy_eV_per_atom": 4.93, "band_gap_eV": 0.0, "states_at_fermi_level_per_eV_per_atom": 0.35, "unenhanced_sommerfeld_coefficient_mJ_per_K2_per_mol_of_atoms": 0.84, "density_g_per_cm3": 10.06, "volume_Å3_per_atom": 16.61, "magnetic_order": "antiferromagnetic", "kind_of_order_is_decided_in_this_method": true, "net_moment_μB_per_formula_unit": 0.0, "formation_energy_with_spin_orbit_eV_per_atom": -0.425, "band_gap_with_spin_orbit_eV": 0.0, "states_at_fermi_level_with_spin_orbit_per_eV_per_atom": 0.36, "dimensions_of_bonding": 3, "is_polar": false, "nearest_neighbours_Å": {"Rh–Sn": 2.62, "Mn–Rh": 2.65}, "neighbours": {"Mn": "8 Rh at 2.65 Å and 6 Sn at 3.12 Å", "Rh1": "4 Sn (1 at 2.62 and 3 at 2.63 Å), 1 Mn at 2.65 Å and 6 Rh (3 at 3.08 and 3 at 3.10 Å)", "Rh2": "3 Mn at 2.65 Å, 4 Sn (3 at 2.69 and 1 at 2.72 Å) and 6 Rh (3 at 3.05 and 3 at 3.08 Å)", "Sn": "8 Rh at 2.62 to 2.72 Å and 3 Mn at 3.12 Å"}, "lowest_mixture_of_other_formulas": [{"formula": "Rh2MnSn", "space_group": "Fm-3m", "share_of_atoms": 0.571, "formation_energy_eV_per_atom": -0.597, "structure_is_from": "the Materials Project"}, {"formula": "Rh2Sn", "space_group": "Pnma", "share_of_atoms": 0.429, "formation_energy_eV_per_atom": -0.373, "structure_is_from": "the Materials Project"}], "energy_above_that_mixture_meV_per_atom": 71}, "structure": {"cell": {"a": 4.343, "c": 21.352}, "sites": [["Mn", "3a", 0, 0, 0], ["Rh", "6c", 0, 0, 0.1239], ["Rh", "6c", 0, 0, 0.3738], ["Sn", "6c", 0, 0, 0.2466]], "relaxed_in": "r²SCAN", "before_relaxation": {"source": "a calculated one from the Alexandria database", "space_group": "R-3m", "cell": {"a": 4.375, "c": 21.523}, "sites": [["Mn", "3a", 0, 0, 0], ["Rh", "6c", 0, 0, 0.1237], ["Rh", "6c", 0, 0, 0.3735], ["Sn", "6c", 0, 0, 0.2466]]}}, "run_times": {"relaxation_and_ground_state": ["The learned potential PET-OMat, first guess at the structure, which DFT may not use (7 atoms): 10 s on 4 vCPUs (AMD EPYC).", "r²SCAN single point, 4 runs (7 atoms, spin-polarised): from 5 s (108 k-points) to 29 s (864 k-points) on 4 vCPUs (AMD EPYC), summing to 60 s.", "r²SCAN single point, 4 runs (14 atoms, spin-polarised): from 7 s (256 k-points, light settings) to 20 s (432 k-points) on 16 vCPUs (AMD EPYC), summing to 50 s.", "r²SCAN relaxation (7 atoms, 392 k-points, spin-polarised, 5 steps): 12 s on 16 vCPUs (AMD EPYC).", "r²SCAN single point (14 atoms, 432 k-points, spin-polarised): 88 s on 16 vCPUs (AMD EPYC).", "r²SCAN single point with band energies (14 atoms, 432 k-points, bands at 111 k-points, spin-polarised): 30 s on 16 vCPUs (AMD EPYC).", "r²SCAN single point with density of states (14 atoms, 100 k-points, 800-point k-mesh for the density of states, spin-polarised): 15 s on 16 vCPUs (AMD EPYC).", "r²SCAN+SOC single point with density of states (14 atoms, 100 k-points, 800-point k-mesh for the density of states): 51 s on 16 vCPUs (AMD EPYC).", "Together these used 70 vCPU-minutes."]}}